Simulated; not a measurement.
{"formula": "WMo2", "space_group": "Cmcm", "property": "Bader charges", "method": {"name": "r²SCAN, with Bader's analysis of the density", "program": "our DFT code", "known_error": "In our tests on over 100 crystals, our DFT code's and VASP's mean charges of an element differed by 0.01 e in the median, and by about 0.3 e at most, in perchlorates, where our DFT code's match a calculation with all the electrons."}, "notes": ["A Bader charge is not an oxidation state: in a salt it's usually smaller, and in an alloy it also counts how the atoms share the space.", "Our own script averages the atoms' charges, and gives any maximum of the density on a bond between two like atoms of a non-metal or metalloid to those atoms.", "Electrons between the atoms, as in an electride, count as an atom's unless the density has a maximum there.", "The values leave out spin–orbit coupling."], "structure": {"cell": {"a": 3.157, "b": 13.389, "c": 4.465}, "sites": [["W", "4c", 0, 0.0834, 0.25], ["Mo", "4c", 0, 0.4167, 0.25], ["Mo", "4c", 0, 0.7498, 0.25]], "relaxed_in": "r²SCAN", "starting_structure": "a calculated one from the Alexandria database"}, "values": {"mean_charges_e": {"W": -0.1, "Mo": 0.05}, "mean_basin_volumes_Å3": {"W": 16.6, "Mo": 15.3}}, "ground_state": {"method": "r²SCAN", "program": "our DFT code", "energy_above_hull_meV_per_atom": 7, "magnetic_order": "none"}, "run_times": {"this_property": ["Our DFT code, r²SCAN single point with Bader charges (6 atoms, 972 k-points): 22 s on 4 vCPUs (AMD EPYC)."]}}